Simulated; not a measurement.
{"formula": "La2CrC2", "space_group": "P4_2/mnm", "property": "orbital make-up of the electronic states", "method": {"name": "r²SCAN, with Löwdin's projections of the states", "program": "our DFT code", "known_error": "In our tests on 61 crystals, our DFT code and VASP agreed within 0.05 eV on a centre and 1 point on a share nine times in ten, but another choice of orbitals often changes a share by 10 to 60% of itself, and typically moves a centre by 0.1 eV, or by 0.3 for an early metal's d and 0.7 for a metal's p."}, "notes": ["Our DFT code projects the states on free atoms' orbitals, made orthogonal by Löwdin's method, and our own script averages over energy, so counts and shares are approximate.", "A shell's centre is the mean energy of the middle 80% of its filled states, over all its element's atoms, and its marks are the means around their 10% and 90% points. Its count includes its share of the bonds, so a formally empty shell has one too.", "Energies are from the Fermi level, and states are counted down to −12 eV, or −17 for La 5d, Cr 3d and C 2p. A shell may have gaps between its marks, so its centre is a mean and needn't be a level. Weight in a distant band can pull a mark far out, and the centre too.", "Densities of states are of both spins, and are converged to about 5%, except beside narrow peaks and in dips. Those at the Fermi level are averaged over about 0.1 eV, so beside a steep edge they take in its tail.", "The rest of the states lies in shells that aren't named, such as most elements' outer s, or in no orbital, as between the atoms. Most metals' empty p shells aren't projected on, so their neighbours' counts and shares take in part of that weight.", "The d shell of La is wide enough to take in part of the neighbours' states, so its weight in the filled states and at the Fermi level can be too high.", "The f shell of La is empty in the free atom, so its count is mixed in from other states, and its weight in the filled states and at the Fermi level depends much on the projection.", "The remaining notes are on the crystal's structure and ground state.", "r²SCAN puts the magnetic metals Cr, Fe and Co too low in energy beside many of their compounds, so one that has been made can seem unstable, most of all where that element is among its competing phases.", "r²SCAN can give a metal moments that are too large, or that the real one lacks, and can choose the wrong order."], "structure": {"cell": {"a": 5.642, "c": 10.706}, "sites": [["La", "8j", 0.193, 0.193, 0.3445], ["Cr", "4f", 0.1726, 0.1726, 0], ["C", "4c", 0, 0.5, 0], ["C", "4e", 0, 0, 0.1311]], "relaxed_in": "r²SCAN", "starting_structure": "a guess, made by putting other elements into a known structure and scaling its cell"}, "values": {"filled_shells": {"La 5d": {"electrons_per_atom": 2.2, "centre_eV": null, "lower_mark_eV": null, "upper_mark_eV": -0.5}, "La 4f": {"electrons_per_atom": 0.2, "centre_eV": -1.95, "lower_mark_eV": -6.1, "upper_mark_eV": -0.3}, "Cr 3d": {"electrons_per_atom": 4.9, "centre_eV": -2.48, "lower_mark_eV": -5.6, "upper_mark_eV": -0.6}, "C 2p": {"electrons_per_atom": 3.1, "centre_eV": -2.98, "lower_mark_eV": -4.5, "upper_mark_eV": -1.6}}, "states_at_the_fermi_level_per_eV_per_atom": 0.26, "mean_states_per_eV_per_atom_in_ranges_from_the_fermi_level": {"−1.5 to 0 eV": 0.51, "−0.3 to 0 eV": 0.39, "0 to 0.3 eV": 0.53, "0 to 1.5 eV": 0.8}, "shares_at_the_fermi_level_percent": {"Cr 3d": 39, "La 5d": 34, "C 2p": 11, "La 4f": 8, "the rest": 7}, "states_at_the_fermi_level_per_eV_per_atom_of_its_element": {"La 5d": 0.22, "La 4f": 0.054, "Cr 3d": 0.51, "C 2p": 0.074}}, "ground_state": {"method": "r²SCAN", "program": "our DFT code", "energy_above_hull_meV_per_atom": 137, "magnetic_order": "ferromagnetic"}, "notes_on_the_results": {"notes": ["Part of La 5d lies far down, among the s bands, which pull its lower mark down to −9.2 eV, and can pull its centre too, which comes out at −2.82 eV, so neither is given as a value.", "Within 1.5 eV of the Fermi level the density of states, per eV and atom and averaged over about 0.1 eV, is highest (1.06) at +1.40 eV. Within 1.5 eV of the Fermi level it is lowest (0.26) at +0.05 eV."]}, "run_times": {"this_property": ["Our DFT code, r²SCAN single point with density of states (20 atoms, 196 k-points, 864-point k-mesh for the density of states, spin-polarised): 1.7 min on 16 vCPUs (AMD EPYC)."]}}